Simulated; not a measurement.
{"formula": "Na3Sr2MoO6", "space_group": "C2/m", "property": "effective masses", "method": {"name": "r²SCAN+U without spin–orbit coupling or phonons, as the bare bands' conductivity masses, averaged over each edge's carriers at 300 K", "program": "The DFT code and BoltzTraP2 26.3.1"}, "notes": ["A carrier's mass is the harmonic mean over directions.", "The distance to the next band is the least at one k-point, among the states within 0.1 eV of the edge.", "The masses are averaged over magnetic domains.", "The moments are held in their order, which a real crystal may have lost at 300 K. Another order, even of nearly the same energy, can halve or double a heavy mass.", "These masses can depend strongly on the U, and with the same U two codes differed by a quarter in one of our tests. Real carriers in such a crystal may hop as small polarons, which are left out.", "The remaining notes are on the crystal's structure and ground state.", "The gap in r²SCAN+U may be too narrow, but a U on Mo or W can also open a gap in a crystal that is really a metal.", "r²SCAN+U can choose the wrong magnetic order, or give one to a crystal that really has none.", "A U can give moments to a compound with one d electron that really has none, as it does the metal SrVO₃, and VO₂, whose ions really pair."], "caution": "Some of these results are doubtful; see the notes after them.", "structure": {"cell": {"a": 5.944, "b": 10.437, "c": 5.806, "beta": 109.41}, "sites": [["Na", "2a", 0, 0, 0], ["Na", "4g", 0, 0.3564, 0], ["Sr", "4h", 0, 0.168, 0.5], ["Mo", "2d", 0, 0.5, 0.5], ["O", "4i", 0.2815, 0, 0.7075], ["O", "8j", 0.2051, 0.3656, 0.7149]], "relaxed_in": "r²SCAN+U (U = 2.7 eV on Mo)", "starting_structure": "a calculated one from the Alexandria database"}, "values": {"electron_mass_mₑ": 5.9, "electron_masses_by_direction_mₑ": {"along [101]": 3.2, "along b": 8.2, "at 2° from [10−1]": 13}, "electron_density_of_states_mass_mₑ": 4.6, "effective_density_of_conduction_states_at_300_K_per_cm3": 2.4e+20, "distance_to_the_next_conduction_band_of_its_spin_eV": 0.02, "hole_mass_mₑ": 31, "hole_masses_by_direction_mₑ": {"at 5° from [101]": 19, "at 3° from [10−1]": 45, "along b": 50}, "hole_density_of_states_mass_mₑ": 13, "effective_density_of_valence_states_at_300_K_per_cm3": 1.2e+21, "distance_to_the_next_valence_band_of_its_spin_eV": 1.75}, "ground_state": {"method": "r²SCAN+U", "program": "dft", "energy_above_hull_meV_per_atom": 43, "magnetic_order": "antiferromagnetic"}, "notes_on_the_results": {"notes": ["The magnetic cell is twice as large as the crystal's primitive cell. That folds the bands, so the next band can be the same one, brought from another wavevector."], "on_the_method": {"known_error": "We have no test on magnets or on bands as narrow as its electrons' and holes', whose masses depend strongly on the functional and the U, and whose real carriers often hop as small polarons."}}, "run_times": {"this_property": ["r²SCAN+U single point with band energies, 5 runs (24 atoms, 144 k-points, spin-polarised): from 28 s (bands at 76 k-points) to 2.3 min (bands at 320 k-points) on 16 vCPUs, summing to 7.4 min.", "BoltzTraP2, band interpolation and Boltzmann transport (24 atoms, 6 bands, 396 irreducible k-points): 6 s on 4 vCPUs (AMD EPYC).", "Together these used 2.0 vCPU-hours."]}}